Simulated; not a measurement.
{"formula": "LaCoGe3", "space_group": "I4mm", "property": "sound speeds, the Debye temperature, and rough estimates of the thermal conductivity", "method": {"name": "Christoffel's equation for sound, starting from the crystal as relaxed in vdW-DF3-opt2", "program": "VASP 6.6.1", "run_in": "vdW-DF3-opt2", "by_quantity": ["Debye temperature, longitudinal speed of sound, transverse speed of sound: vdW-DF3-opt2, from the elastic constants"], "in_general": "The elastic constants, from strained cells in the ground state's own method, give the speeds and the Debye temperature. Cahill's model gives the conductivity of a glass, and Slack's formula a rough one for the crystal, with no scattering calculated and the anharmonicity guessed from Poisson's ratio. In our test on 51 measured crystals, with r²SCAN's elastic constants, Slack's was typically off by a factor of 2.6, either way. The ground state's own program gives the stresses. Our own scripts fit the elastic constants to them, and apply the published formulas."}, "values": {"longitudinal_sound_speed_of_a_polycrystal_in_km/s": 4.84, "shear_sound_speed_of_a_polycrystal_in_km/s": 2.75, "Debye_mean_of_the_sound_speeds_in_km/s": 3.05, "highest_sound_speed_in_any_direction_in_km/s": 4.96, "lowest_sound_speed_in_any_direction_in_km/s": 2.61, "acoustic_impedance_of_a_polycrystal_in_MRayl": 36.0, "Debye_temperature_from_the_elastic_constants_in_K": 343, "least_lattice_thermal_conductivity_at_300_K_by_Cahill's_model_in_W/(m_K)": 0.75, "lattice_thermal_conductivity_at_300_K_by_Slack's_formula_in_W/(m_K)": null}, "structure": {"cell": {"a": 4.341, "c": 9.842}, "sites": [["La", "2a", 0, 0, 0], ["Co", "2a", 0, 0, 0.3344], ["Ge", "2a", 0, 0, 0.5671], ["Ge", "4b", 0, 0.5, 0.2424]], "relaxed_in": "vdW-DF3-opt2", "starting_structure": "a measured one from the Crystallography Open Database"}, "notes_on_the_results": {"notes": ["Sound, from the elastic constants by VASP's vdW-DF3-opt2: in a polycrystal 4.84 km/s lengthwise and 2.75 in shear, from a bulk modulus of 99.4 GPa, a shear modulus of 56.2 GPa and a density of 7.45 g/cm³. Its acoustic impedance is 36.0 MRayl.", "The three waves' speeds in km/s are 4.96, 2.89 and 2.61 along a; 4.76, 2.61 and 2.61 along c. Over all directions they range from 2.61 to 4.96.", "Debye temperature: 343 K, from a mean speed of 3.05 km/s, which is over the single crystal's directions and weights the slowest waves most.", "Cahill's model gives 0.75 W/(m K) at 300 K for the conductivity that its lattice would have as a glass, which is roughly the least that it could have.", "In vdW-DF3-opt2 it is a metal, whose electrons carry and scatter heat, so Slack's estimate is left out."]}, "run_times": {"this_calculation": ["The learned potential PET-OMat, finite-difference Hessian to precondition DFT's relaxation, 4 runs (5 atoms): 10 to 11 s each on 4 vCPUs (AMD EPYC), summing to 41 s.", "VASP, vdW-DF3-opt2 relaxation in a fixed cell for the elastic constants, 4 runs (5 atoms, 16×16×16 k-mesh, 3 steps): 14 to 72 min each on 16 vCPUs, summing to 3.1 h.", "Together these used 49 vCPU-hours."]}}